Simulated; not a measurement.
{"formula": "Ag3PdF6", "space_group": "P2_1/c", "property": "magnetic ordering temperature, exchange couplings and magnons", "method": {"name": "r²SCAN fit to collinear orders' energies, with a classical Monte Carlo", "program": "The DFT code and UppASD 6.0.2", "known_error": "On insulators in our tests, it came within a quarter of the measured ordering temperature for 8 of 17, and was mostly too high."}, "notes": ["The couplings are from the energies of collinear orders, with the relaxed crystal held. 17 runs were made, in cells of up to 40 atoms. The k-meshes have 36 to 72 points.", "The Curie–Weiss temperature is much rougher than an ordering temperature, and can have the wrong sign where couplings compete.", "A coupling's neighbours are the number of such pairs that an atom of its first site has, on average.", "With the same couplings, quantum spins S would have mean-field and Curie–Weiss temperatures (S + 1)/S times as large as these classical ones.", "The remaining notes are on the crystal's structure and ground state.", "r²SCAN can choose the wrong magnetic order, or give one to a crystal that really has none."], "caution": "The crystal's structure or ground state is in some doubt; see the notes after the results.", "structure": {"cell": {"a": 5.717, "b": 6.164, "c": 9.746, "beta": 122.86}, "sites": [["Ag", "2a", 0, 0, 0], ["Ag", "4e", 0.214, 0.0645, 0.7463], ["Pd", "2d", 0.5, 0, 0.5], ["F", "4e", 0.1779, 0.1734, 0.4615], ["F", "4e", 0.227, 0.7155, 0.412], ["F", "4e", 0.4027, 0.0669, 0.275]], "relaxed_in": "r²SCAN", "starting_structure": "a calculated one from the Alexandria database"}, "values": {"curie_temperature_K": 19, "mean_field_temperature_K": 24, "curie_weiss_temperature_K": 24, "model_keeps_the_order": true, "magnon_bandwidth_meV": 19, "spin_wave_stiffness_meV_Å2": 74, "exchange_stiffness_pJ_per_m": 0.21, "mean_spins_with_what_they_induce_μB": {"Pd": 1.0}, "chief_couplings": [{"pair": "Pd–Pd", "distance_Å": 5.72, "neighbours": 2, "J_meV": 0.49}, {"pair": "Pd–Pd", "distance_Å": 5.77, "neighbours": 4, "J_meV": 0.18}, {"pair": "Pd–Pd", "distance_Å": 5.97, "neighbours": 4, "J_meV": 0.26}, {"pair": "Pd–Pd", "distance_Å": 6.16, "neighbours": 2, "J_meV": 1.36}, {"pair": "Pd–Pd", "distance_Å": 8.2, "neighbours": 2, "J_meV": 0.1}, {"pair": "Pd–Pd", "distance_Å": 8.41, "neighbours": 2, "J_meV": 0.32}]}, "ground_state": {"method": "r²SCAN", "program": "dft", "energy_above_hull_meV_per_atom": 7, "magnetic_order": "ferromagnetic"}, "notes_on_the_results": {"notes": ["They are fitted to E = −Σ J e·e over pairs of unit vectors, so a positive J favours parallel spins. There are 6 couplings, out to 8.4 Å, which take in those of longer bonds. The fit misses the energies by 0.04 meV per spin, where those energies span 4.8 meV per spin.", "All of one atom's couplings add up to: Pd +6.29 meV.", "In the model this order is stable against every small turn, so no spiral, canting or other order lies lower.", "The magnons are from linear spin-wave theory without anisotropy. Their stiffness is the geometric mean of three principal values that run from 41 to 140 meV Å².", "The remaining notes are on the crystal's structure and ground state.", "Without a U, the gap in r²SCAN of a compound with moments on an open d shell can be several times too narrow."]}, "run_times": {"this_property": ["r²SCAN single point, 17 runs (spin-polarised): from 13 s (20 atoms, 72 k-points) to 67 s (40 atoms, 36 k-points) on 16 vCPUs (AMD EPYC), summing to 9.4 min.", "UppASD, classical Heisenberg Monte Carlo temperature scan with the model's ground state and spin waves (2 spins and 16 couplings per cell, supercells of some thousands of spins): 14 s on 16 vCPUs (Intel Xeon).", "Together these used 2.6 vCPU-hours."]}}